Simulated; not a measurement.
{"formula": "TbMoB4", "space_group": "Pbam", "property": "phonon spectrum", "method": {"name": "harmonic phonons by finite displacements in r²SCAN", "program": "Our DFT code for the forces and phonopy 4.13 for the interpolation, with our own scripts for the force constants and sums", "known_error": "In our tests of r²SCAN on insulators without moments, the highest optical frequency at Γ, without any longitudinal shift, was typically 1.3% from the measured one (91 crystals) and the entropy at 298 K 1.2% (62), with nine in ten within about 6 and 4%, but one soft polar mode was 30% too low."}, "notes": ["The force constants are from frozen waves at 8 distinct wavevectors, on a superlattice that is at least 7 Å across.", "The LO–TO splitting is from Born charges and ε∞ found by perturbation theory in our DFT code with r²SCAN.", "On a superlattice under 10 Å across the displacements may be off by 5% or more, since it has few of the long waves on which they rest.", "The sums over the modes are given whether or not the crystal survives to each temperature, and leave out anharmonicity and thermal expansion.", "The sums also lack the part of the 4f electrons that are held in the core.", "An instability between the calculated wavevectors could be missed, as could a weak one to a uniform strain.", "The Debye temperature is that of a Debye spectrum with the same mean frequency, and can lie far from the usual one, which rests on the sound waves.", "The dispersion's lines are in the reciprocal axes of the conventional cell, and run from Γ up to the wave that doubles the primitive cell. A point with * is interpolated, which is least sure for the lowest branches, and can make a real mode imaginary. At ζ = 0 the longitudinal modes have their shift for that direction. On a superlattice under 10 Å across, a low mode with * can be off by half or more, as one was in our test of HfVGe.", "Wavevectors q are in the reciprocal axes of the conventional cell.", "Our tests of these vibrations against measurement had no crystal with a partly filled 4f shell in the core.", "The remaining notes are on the crystal's structure and ground state.", "Tb is calculated as trivalent, with its 4f electrons held in the core, so their moment and levels are left out. Its PAW file is pslibrary's, regenerated with an added f projector that was set by agreement with VASP.", "In an intermetallic compound, boride, carbide or silicide of a transition metal, the gap in r²SCAN can be too wide as well as too narrow."], "values": {"has_imaginary_modes": false, "highest_frequency_cm-1": 874, "optical_frequencies_at_gamma_cm-1": [109, 114, 120, 122, 139, 140, 141, 150, 158, 173, 178, 186, 187, 212, 216, 243, 244, 249, 252, 326, 329, 378, 387, 387, 421, 424, 438, 447, 458, 459, 474, 476, 485, 521, 532, 535, 538, 540, 553, 556, 562, 571, 578, 580, 599, 602, 613, 614, 616, 618, 623, 624, 632, 640, 681, 695, 696, 754, 759, 769, 777, 796, 802, 826, 827, 830, 841, 857, 865], "frequencies_at_zone_boundary_cm-1": {"q = (0, 1/2, 0)": [70, 70, 70, 70, 102, 102, 136, 136, 136, 136, 149, 149, 176, 176, 190, 190, 218, 218, 248, 248, 248, 248, 326, 326, 382, 382, 415, 415, 423, 423, 457, 457, 458, 458, 475, 475, 529, 529, 534, 534, 559, 559, 566, 566, 579, 579, 579, 579, 606, 606, 617, 617, 624, 624, 628, 628, 646, 646, 708, 708, 750, 750, 773, 773, 803, 803, 824, 824, 837, 837, 861, 861], "q = (1/2, 0, 0)": [115, 115, 116, 116, 130, 130, 136, 136, 139, 139, 158, 158, 167, 167, 187, 187, 221, 221, 225, 225, 243, 243, 326, 326, 403, 403, 438, 438, 451, 451, 455, 455, 464, 464, 476, 476, 500, 500, 528, 528, 530, 530, 564, 564, 568, 568, 575, 575, 616, 616, 619, 619, 630, 630, 635, 635, 671, 671, 681, 681, 724, 724, 761, 761, 803, 803, 825, 825, 843, 843, 874, 874], "q = (1/2, 1/2, 0)": [121, 121, 122, 122, 123, 123, 124, 124, 141, 141, 161, 161, 168, 168, 190, 190, 218, 218, 227, 227, 243, 243, 327, 327, 411, 411, 438, 438, 440, 440, 450, 450, 464, 464, 471, 471, 513, 513, 528, 528, 541, 541, 545, 545, 568, 568, 574, 574, 616, 616, 619, 619, 640, 640, 640, 640, 659, 659, 685, 685, 725, 725, 758, 758, 805, 805, 825, 825, 843, 843, 874, 874], "q = (0, 0, 1/2)": [123, 125, 129, 133, 138, 143, 152, 153, 153, 156, 161, 169, 194, 194, 205, 214, 234, 236, 248, 248, 255, 261, 322, 323, 354, 365, 382, 430, 438, 464, 469, 474, 481, 488, 491, 498, 513, 531, 549, 554, 555, 565, 567, 580, 587, 589, 595, 596, 599, 608, 615, 621, 630, 630, 631, 646, 648, 676, 680, 691, 737, 751, 758, 761, 784, 796, 804, 818, 826, 833, 860, 864], "q = (0, 1/2, 1/2)": [125, 125, 129, 129, 141, 141, 153, 153, 153, 153, 165, 165, 199, 199, 207, 207, 232, 232, 252, 252, 254, 254, 323, 323, 366, 366, 402, 402, 442, 442, 467, 467, 487, 487, 492, 492, 527, 527, 555, 555, 566, 566, 574, 574, 585, 585, 598, 598, 599, 599, 624, 624, 630, 630, 640, 640, 647, 647, 697, 697, 740, 740, 759, 759, 792, 792, 811, 811, 830, 830, 862, 862], "q = (1/2, 0, 1/2)": [129, 129, 134, 134, 146, 146, 150, 150, 156, 156, 158, 158, 193, 193, 212, 212, 216, 216, 249, 249, 260, 260, 322, 322, 395, 395, 450, 450, 464, 464, 467, 467, 486, 486, 492, 492, 495, 495, 521, 521, 557, 557, 578, 578, 587, 587, 591, 591, 613, 613, 634, 634, 640, 640, 645, 645, 666, 666, 681, 681, 712, 712, 747, 747, 791, 791, 825, 825, 836, 836, 847, 847], "q = (1/2, 1/2, 1/2)": [130, 130, 133, 133, 146, 146, 151, 151, 156, 156, 158, 158, 188, 188, 212, 212, 221, 221, 249, 249, 260, 260, 322, 322, 407, 407, 438, 438, 454, 454, 468, 468, 486, 486, 491, 491, 502, 502, 531, 531, 548, 548, 578, 578, 588, 588, 591, 591, 627, 627, 634, 634, 639, 639, 646, 646, 654, 654, 679, 679, 720, 720, 745, 745, 792, 792, 825, 825, 837, 837, 847, 847]}, "dispersion_cm-1": {"(ζ, 0, 0)": {"ζ = 0": [0, 0, 0, 109, 114, 120, 122, 139, 141, 141, 150, 158, 173, 178, 186, 194, 216, 224, 243, 244, 249, 252, 326, 329, 378, 387, 387, 421, 424, 439, 447, 458, 459, 474, 476, 485, 521, 532, 535, 538, 540, 553, 556, 562, 571, 578, 580, 599, 602, 613, 614, 616, 618, 623, 624, 632, 640, 681, 695, 696, 754, 760, 769, 777, 796, 802, 826, 827, 830, 841, 857, 865], "ζ = 1/4*": [68, 69, 99, 122, 123, 124, 124, 136, 141, 142, 146, 161, 169, 174, 186, 191, 216, 220, 237, 242, 243, 248, 326, 329, 390, 394, 407, 427, 428, 456, 457, 461, 465, 469, 471, 481, 494, 525, 528, 531, 533, 552, 557, 566, 570, 572, 580, 582, 602, 614, 616, 618, 621, 621, 635, 645, 656, 680, 693, 694, 730, 734, 756, 777, 801, 806, 824, 827, 835, 844, 867, 868], "ζ = 1/2": [115, 115, 116, 116, 130, 130, 136, 136, 139, 139, 158, 158, 167, 167, 187, 187, 221, 221, 225, 225, 243, 243, 326, 326, 403, 403, 438, 438, 451, 451, 455, 455, 464, 464, 476, 476, 500, 500, 528, 528, 530, 530, 564, 564, 568, 568, 575, 575, 616, 616, 619, 619, 630, 630, 635, 635, 671, 671, 681, 681, 724, 724, 761, 761, 803, 803, 825, 825, 843, 843, 874, 874]}, "(0, ζ, 0)": {"ζ = 0": [0, 0, 0, 110, 114, 120, 122, 139, 140, 141, 150, 158, 173, 178, 187, 195, 212, 221, 243, 244, 249, 252, 326, 329, 378, 387, 387, 421, 424, 438, 450, 458, 459, 474, 476, 485, 521, 532, 535, 538, 541, 553, 556, 562, 571, 578, 580, 599, 602, 613, 615, 616, 618, 623, 624, 632, 640, 681, 695, 696, 754, 759, 769, 777, 796, 802, 826, 827, 830, 841, 857, 865], "ζ = 1/4*": [37, 37, 55, 96, 98, 129, 130, 133, 138, 140, 150, 152, 174, 177, 188, 193, 214, 220, 245, 245, 250, 251, 326, 328, 379, 385, 395, 422, 424, 434, 453, 457, 459, 467, 474, 476, 528, 533, 535, 535, 554, 555, 559, 563, 569, 578, 579, 592, 602, 616, 618, 620, 620, 623, 624, 628, 633, 672, 693, 710, 751, 755, 770, 776, 799, 803, 824, 826, 832, 840, 858, 863], "ζ = 1/2": [70, 70, 70, 70, 102, 102, 136, 136, 136, 136, 149, 149, 176, 176, 190, 190, 218, 218, 248, 248, 248, 248, 326, 326, 382, 382, 415, 415, 423, 423, 457, 457, 458, 458, 475, 475, 529, 529, 534, 534, 559, 559, 566, 566, 579, 579, 579, 579, 606, 606, 617, 617, 624, 624, 628, 628, 646, 646, 708, 708, 750, 750, 773, 773, 803, 803, 824, 824, 837, 837, 861, 861]}, "(0, 0, ζ)": {"ζ = 0": [0, 0, 0, 109, 114, 120, 122, 139, 140, 141, 150, 158, 173, 186, 187, 188, 212, 216, 243, 244, 249, 252, 326, 329, 378, 387, 387, 421, 424, 438, 447, 458, 459, 474, 476, 485, 521, 532, 535, 538, 540, 553, 556, 567, 571, 578, 580, 599, 602, 613, 614, 616, 618, 623, 624, 632, 640, 681, 695, 696, 754, 759, 769, 777, 796, 802, 826, 827, 830, 841, 857, 865], "ζ = 1/4*": [96, 96, 124, 127, 134, 134, 142, 143, 145, 146, 151, 155, 183, 194, 208, 214, 214, 222, 231, 240, 249, 251, 325, 327, 368, 378, 385, 433, 442, 444, 456, 462, 475, 480, 482, 484, 517, 535, 545, 548, 550, 554, 556, 576, 578, 587, 589, 595, 598, 610, 614, 622, 624, 631, 633, 635, 636, 681, 686, 693, 746, 757, 760, 769, 790, 799, 815, 821, 829, 839, 858, 862], "ζ = 1/2": [123, 125, 129, 133, 138, 143, 152, 153, 153, 156, 161, 169, 194, 194, 205, 214, 234, 236, 248, 248, 255, 261, 322, 323, 354, 365, 382, 430, 438, 464, 469, 474, 481, 488, 491, 498, 513, 531, 549, 554, 555, 565, 567, 580, 587, 589, 595, 596, 599, 608, 615, 621, 630, 630, 631, 646, 648, 676, 680, 691, 737, 751, 758, 761, 784, 796, 804, 818, 826, 833, 860, 864]}}, "density_of_states": {"bin_width_cm-1": 50, "percent_of_modes": [0, 1, 12, 8, 9, 1, 3, 3, 4, 10, 6, 11, 11, 5, 3, 4, 7, 3]}, "mean_frequency_cm-1": 470, "mean_frequency_by_element_cm-1": {"Tb": 144, "Mo": 248, "B": 606}, "debye_temperature_of_the_mean_frequency_K": 901, "widest_gap_cm-1": 60, "branch_groups": [{"branches": 22, "range_cm-1": [0, 261], "kinetic_energy_percent": {"Tb": 54, "Mo": 43}}, {"branches": 2, "range_cm-1": [321, 329], "kinetic_energy_percent": {"Mo": 95}}, {"branches": 48, "range_cm-1": [354, 874], "kinetic_energy_percent": {"B": 98}}], "zero_point_energy_meV_per_atom": 87.3, "vibrational_free_energy_meV_per_atom": {"50 K": 87, "100 K": 86, "200 K": 81, "298 K": 69, "600 K": 2, "1000 K": -139}, "vibrational_entropy_J_per_K_mol_atoms": {"50 K": 0.6, "100 K": 2.8, "200 K": 8.5, "298 K": 14.0, "600 K": 27.7, "1000 K": 39.5}, "isochoric_heat_capacity_J_per_K_mol_atoms": {"50 K": 1.7, "100 K": 5.2, "200 K": 11.6, "298 K": 16.3, "600 K": 22.0, "1000 K": 23.8}, "isochoric_specific_heat_at_298_K_J_per_g_K": 0.328, "mean_on_site_force_constant_N_per_m": {"Tb": 209, "Mo": 391, "B": 247}, "rms_displacement_along_one_axis_at_298_K_Å": {"Tb": 0.051, "Mo": 0.043, "B": 0.06}, "rms_displacement_along_one_axis_at_0_K_Å": {"Tb": 0.028, "Mo": 0.028, "B": 0.053}, "rms_displacement_by_axis_at_298_K_Å": {"Tb": {"a": 0.052, "b": 0.052, "c": 0.05}, "Mo": {"a": 0.043, "b": 0.043, "c": 0.044}, "B": {"a": 0.059, "b": 0.058, "c": 0.063}}}, "structure": {"cell": {"a": 6.028, "b": 11.65, "c": 3.631}, "sites": [["Tb", "4g", 0.1269, 0.1496, 0], ["Mo", "4g", 0.1283, 0.4171, 0], ["B", "4h", 0.0243, 0.693, 0.5], ["B", "4h", 0.1137, 0.5472, 0.5], ["B", "4h", 0.1342, 0.9681, 0.5], ["B", "4h", 0.2146, 0.8142, 0.5]], "relaxed_in": "r²SCAN", "starting_structure": "a calculated one from the Materials Project"}, "ground_state": {"method": "r²SCAN", "program": "our DFT code", "energy_above_hull_meV_per_atom": 0, "magnetic_order_without_4f_moments": "none"}, "notes_on_the_results": {"notes": ["The optical frequencies at Γ are without the shift of the longitudinal modes, which takes none above the highest.", "The zone's boundary is listed only where a wave doubles the cell. The softest mode there has 62% of its kinetic energy on Tb, 27% on Mo and 11% on B, and moves the atoms mostly along a. Tb moves furthest."]}, "run_times": {"this_property": ["Our DFT code, r²SCAN single point, 105 runs: from 13 s (24 atoms, 240 k-points) to 3.2 min (48 atoms, 120 k-points) on 16 vCPUs, summing to 1.9 h.", "Our DFT code, r²SCAN DFPT permittivity and Born charges with their ground state (24 atoms, 162 k-points, 400-point k-mesh for the field's response in a reduced basis): 8.6 min on 16 vCPUs (Intel Xeon).", "Our DFT code, r²SCAN DFPT permittivity and Born charges with their ground state (24 atoms, 616 k-points, 9,504-point k-mesh for the field's response in a reduced basis): 24 min on 32 vCPUs (Intel Xeon).", "phonopy, phonon spectrum and thermal properties from given force constants (24 atoms): 11 s on 4 vCPUs (Intel Xeon).", "phonopy, phonon density of states from given force constants (24 atoms): 3 s on 4 vCPUs (Intel Xeon).", "phonopy, phonon dispersion from given force constants (24 atoms): 2 s on 4 vCPUs (Intel Xeon).", "Together these used 46 vCPU-hours."]}}